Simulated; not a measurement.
{"series": "A radical breaks one of a surface atom's bonds (the etchant: H; the surface: Si(100)-(2×1), with one Cl on each dimer atom; the site: 1; the atom's end groups at first: Cl; the atom that the radical attacks: the reacting one; the kind of bond: one to the solid; the earlier steps' gas: Cl₂)", "what_changes": "the number of earlier steps on that atom, and where an atom has unlike bonds the one that breaks", "about": "These values are gathered from the members' own records, and the series may have further members that aren't given here. A pair of members is compared in the methods that have both. The methods disagree on it if two put it in opposite orders, each by more than any stated margin, and it's otherwise too close to tell if one is within that margin. Signs are counted likewise. A percentage is null where the mean size is within the margin. Agreement between methods doesn't show that they're right.", "quantities": [{"quantity": "the adsorption energy, in eV", "methods_and_checks": [{"for": ["0, (*Si)₂(*SiCl)SiCl, bond to *Si (a back bond)", "0, (*Si)₂(*SiCl)SiCl, bond to *SiCl (a dimer bond)", "2, (*Si)SiCl₃, bond to *Si (a back bond)"], "about": "Plane-wave PAW DFT on slabs in the DFT code, with no zero-point terms. A learned potential proposed the structures, r²SCAN+rVV10 converged them, and any other method is a single point on those. For five abstractions of H from silanes and germane by H or Br atoms in the gas, whose measured activation energies are 0.03 to 0.22 eV, r²SCAN+rVV10 and HSE06-D3(BJ) gave no barrier, and CCSD(T) on r²SCAN+rVV10's paths was 67% too low, so all missed our mark. The highest step of one atom's removal didn't predict the measured activation energies of eight whole etches of Si and SiO₂, and missed our mark. Three of those, all by halogens or their atoms, had a stage for which no path to a stable product was found, and the other five were off by 0.8 eV on average (about 80%). RPBE has no dispersion term, so can put a state that dispersion binds, as it does a large adsorbed molecule, far too high. The methods' agreement is therefore also counted without it. A value “on a cluster” is a hybrid's on the slab, corrected to the named method on a cluster that is cut from it, and so isn't independent of that hybrid's."}, {"for": ["1, (*Si)₂SiCl₂, bond to *Si (a back bond)"], "about": "Plane-wave PAW DFT on slabs in the DFT code, with no zero-point terms. A learned potential proposed the structures, r²SCAN+rVV10 converged them, and any other method is a single point on those. For five abstractions of H from silanes and germane by H or Br atoms in the gas, whose measured activation energies are 0.03 to 0.22 eV, r²SCAN+rVV10 and HSE06-D3(BJ) gave no barrier, and CCSD(T) on r²SCAN+rVV10's paths was 67% too low, so all missed our mark. The highest step of one atom's removal didn't predict the measured activation energies of eight whole etches of Si and SiO₂, and missed our mark. Three of those, all by halogens or their atoms, had a stage for which no path to a stable product was found, and the other five were off by 0.8 eV on average (about 80%). RPBE has no dispersion term, so can put a state that dispersion binds, as it does a large adsorbed molecule, far too high. The methods' agreement is therefore also counted without it."}], "members": [{"member": "0, (*Si)₂(*SiCl)SiCl, bond to *Si (a back bond)", "note": "Its own record lists a doubt. A search for the etchant's first reaction there has a record of its own.", "r²SCAN+rVV10": -0.07, "CCSD(T) on a cluster": -0.02, "HSE06-D3(BJ)": -0.03, "rev-vdW-DF2": -0.07, "RPBE": 0.07, "ωB97M-V on a cluster": 0.0}, {"member": "0, (*Si)₂(*SiCl)SiCl, bond to *SiCl (a dimer bond)", "note": "Its own record lists a doubt.", "r²SCAN+rVV10": -0.07, "CCSD(T) on a cluster": -0.01, "HSE06-D3(BJ)": -0.03, "rev-vdW-DF2": -0.07, "RPBE": 0.09, "ωB97M-V on a cluster": 0.02}, {"member": "1, (*Si)₂SiCl₂, bond to *Si (a back bond)", "note": "Its own record lists a doubt. Its layer is crowded, and the value includes that strain or its relief.", "r²SCAN+rVV10": -0.07, "HSE06-D3(BJ)": -0.02, "rev-vdW-DF2": -0.09, "RPBE": -0.01}, {"member": "2, (*Si)SiCl₃, bond to *Si (a back bond)", "note": "Its own record lists a doubt. Earlier steps left its group in a pit, and the value includes the relief of any strain there. Its layer is crowded, and the value includes that strain or its relief.", "r²SCAN+rVV10": -0.05, "CCSD(T) on a cluster": -0.01, "HSE06-D3(BJ)": -0.02, "rev-vdW-DF2": -0.05, "RPBE": 0.05, "ωB97M-V on a cluster": 0.03}], "agreement": {"margin": 0.03, "all methods but CCSD(T) on a cluster and RPBE and ωB97M-V on a cluster": {"on_each_member's_sign": {"agree": 0, "disagree": 0, "too_close_to_tell": 4}, "on_each_pair's_order": {"agree": 0, "disagree": 0, "too_close_to_tell": 6}}, "all methods": {"on_each_member's_sign": {"agree": 0, "disagree": 3, "too_close_to_tell": 1}, "on_each_pair's_order": {"agree": 0, "disagree": 0, "too_close_to_tell": 6}}, "HSE06-D3(BJ) against r²SCAN+rVV10": {"on_each_member's_sign": {"agree": 0, "disagree": 0, "too_close_to_tell": 4}, "on_each_pair's_order": {"agree": 0, "disagree": 0, "too_close_to_tell": 6}, "mean_difference": 0.04, "mean_absolute_difference_as_percent_of_the_mean_size": 61.5, "mean_absolute_difference_in_changes_between_members_as_percent_of_their_mean_size": null}, "rev-vdW-DF2 against r²SCAN+rVV10": {"on_each_member's_sign": {"agree": 4, "disagree": 0}, "on_each_pair's_order": {"agree": 0, "disagree": 0, "too_close_to_tell": 6}, "mean_difference": -0.005, "mean_absolute_difference_as_percent_of_the_mean_size": 7.7, "mean_absolute_difference_in_changes_between_members_as_percent_of_their_mean_size": null}, "RPBE against r²SCAN+rVV10": {"on_each_member's_sign": {"agree": 0, "disagree": 3, "too_close_to_tell": 1}, "on_each_pair's_order": {"agree": 0, "disagree": 0, "too_close_to_tell": 6}, "mean_difference": 0.115, "mean_absolute_difference_as_percent_of_the_mean_size": 176.9, "mean_absolute_difference_in_changes_between_members_as_percent_of_their_mean_size": null}, "CCSD(T) on a cluster against r²SCAN+rVV10": {"on_each_member's_sign": {"agree": 0, "disagree": 0, "too_close_to_tell": 3}, "on_each_pair's_order": {"agree": 0, "disagree": 0, "too_close_to_tell": 3}, "mean_difference": 0.05, "mean_absolute_difference_as_percent_of_the_mean_size": 78.9, "mean_absolute_difference_in_changes_between_members_as_percent_of_their_mean_size": null}, "ωB97M-V on a cluster against r²SCAN+rVV10": {"on_each_member's_sign": {"agree": 0, "disagree": 0, "too_close_to_tell": 3}, "on_each_pair's_order": {"agree": 0, "disagree": 0, "too_close_to_tell": 3}, "mean_difference": 0.08, "mean_absolute_difference_as_percent_of_the_mean_size": 126.3, "mean_absolute_difference_in_changes_between_members_as_percent_of_their_mean_size": null}}}, {"quantity": "the reaction energy, in eV", "methods_and_checks": [{"for": ["0, (*Si)₂(*SiCl)SiCl, bond to *Si (a back bond)", "0, (*Si)₂(*SiCl)SiCl, bond to *SiCl (a dimer bond)", "2, (*Si)SiCl₃, bond to *Si (a back bond)"], "about": "Plane-wave PAW DFT on slabs in the DFT code, with no zero-point terms. A learned potential proposed the structures, r²SCAN+rVV10 converged them, and any other method is a single point on those. For five abstractions of H from silanes and germane by H or Br atoms in the gas, whose measured activation energies are 0.03 to 0.22 eV, r²SCAN+rVV10 and HSE06-D3(BJ) gave no barrier, and CCSD(T) on r²SCAN+rVV10's paths was 67% too low, so all missed our mark. The highest step of one atom's removal didn't predict the measured activation energies of eight whole etches of Si and SiO₂, and missed our mark. Three of those, all by halogens or their atoms, had a stage for which no path to a stable product was found, and the other five were off by 0.8 eV on average (about 80%). RPBE has no dispersion term, so can put a state that dispersion binds, as it does a large adsorbed molecule, far too high. The methods' agreement is therefore also counted without it. A value “on a cluster” is a hybrid's on the slab, corrected to the named method on a cluster that is cut from it, and so isn't independent of that hybrid's."}, {"for": ["1, (*Si)₂SiCl₂, bond to *Si (a back bond)"], "about": "Plane-wave PAW DFT on slabs in the DFT code, with no zero-point terms. A learned potential proposed the structures, r²SCAN+rVV10 converged them, and any other method is a single point on those. For five abstractions of H from silanes and germane by H or Br atoms in the gas, whose measured activation energies are 0.03 to 0.22 eV, r²SCAN+rVV10 and HSE06-D3(BJ) gave no barrier, and CCSD(T) on r²SCAN+rVV10's paths was 67% too low, so all missed our mark. The highest step of one atom's removal didn't predict the measured activation energies of eight whole etches of Si and SiO₂, and missed our mark. Three of those, all by halogens or their atoms, had a stage for which no path to a stable product was found, and the other five were off by 0.8 eV on average (about 80%). RPBE has no dispersion term, so can put a state that dispersion binds, as it does a large adsorbed molecule, far too high. The methods' agreement is therefore also counted without it."}], "members": [{"member": "0, (*Si)₂(*SiCl)SiCl, bond to *Si (a back bond)", "note": "Its own record lists a doubt. A search for the etchant's first reaction there has a record of its own.", "r²SCAN+rVV10": -0.9, "CCSD(T) on a cluster": -0.81, "HSE06-D3(BJ)": -0.82, "rev-vdW-DF2": -0.98, "RPBE": -0.6, "ωB97M-V on a cluster": -0.87}, {"member": "0, (*Si)₂(*SiCl)SiCl, bond to *SiCl (a dimer bond)", "note": "Its own record lists a doubt.", "r²SCAN+rVV10": -1.29, "CCSD(T) on a cluster": -1.23, "HSE06-D3(BJ)": -1.22, "rev-vdW-DF2": -1.34, "RPBE": -0.97, "ωB97M-V on a cluster": -1.28}, {"member": "1, (*Si)₂SiCl₂, bond to *Si (a back bond)", "note": "Its own record lists a doubt. Its layer is crowded, and the value includes that strain or its relief.", "r²SCAN+rVV10": -2.39, "HSE06-D3(BJ)": -2.27, "rev-vdW-DF2": -2.33, "RPBE": -2.21}, {"member": "2, (*Si)SiCl₃, bond to *Si (a back bond)", "note": "Its own record lists a doubt. Earlier steps left its group in a pit, and the value includes the relief of any strain there. Its layer is crowded, and the value includes that strain or its relief.", "r²SCAN+rVV10": -3.76, "HSE06-D3(BJ)": -3.49, "rev-vdW-DF2": -3.69, "RPBE": -5.43}], "agreement": {"margin": 0.03, "all methods but CCSD(T) on a cluster and RPBE and ωB97M-V on a cluster": {"on_each_member's_sign": {"agree": 4, "disagree": 0}, "on_each_pair's_order": {"agree": 6, "disagree": 0}}, "all methods": {"on_each_member's_sign": {"agree": 4, "disagree": 0}, "on_each_pair's_order": {"agree": 6, "disagree": 0}}, "HSE06-D3(BJ) against r²SCAN+rVV10": {"on_each_member's_sign": {"agree": 4, "disagree": 0}, "on_each_pair's_order": {"agree": 6, "disagree": 0}, "mean_difference": 0.135, "mean_absolute_difference_as_percent_of_the_mean_size": 6.5, "mean_absolute_difference_in_changes_between_members_as_percent_of_their_mean_size": 6.6}, "rev-vdW-DF2 against r²SCAN+rVV10": {"on_each_member's_sign": {"agree": 4, "disagree": 0}, "on_each_pair's_order": {"agree": 6, "disagree": 0}, "mean_difference": 0.0, "mean_absolute_difference_as_percent_of_the_mean_size": 3.1, "mean_absolute_difference_in_changes_between_members_as_percent_of_their_mean_size": 5.8}, "RPBE against r²SCAN+rVV10": {"on_each_member's_sign": {"agree": 4, "disagree": 0}, "on_each_pair's_order": {"agree": 6, "disagree": 0}, "mean_difference": -0.217, "mean_absolute_difference_as_percent_of_the_mean_size": 29.6, "mean_absolute_difference_in_changes_between_members_as_percent_of_their_mean_size": 62.9}, "CCSD(T) on a cluster against r²SCAN+rVV10": {"on_each_member's_sign": {"agree": 2, "disagree": 0}, "on_each_pair's_order": {"agree": 1, "disagree": 0}, "mean_difference": 0.075, "mean_absolute_difference_as_percent_of_the_mean_size": 6.8, "mean_absolute_difference_in_changes_between_members_as_percent_of_their_mean_size": 7.7}, "ωB97M-V on a cluster against r²SCAN+rVV10": {"on_each_member's_sign": {"agree": 2, "disagree": 0}, "on_each_pair's_order": {"agree": 1, "disagree": 0}, "mean_difference": 0.02, "mean_absolute_difference_as_percent_of_the_mean_size": 1.8, "mean_absolute_difference_in_changes_between_members_as_percent_of_their_mean_size": 5.1}}}]}